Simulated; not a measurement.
{"formula": "PdPt2", "space_group": "I4/mmm", "property": "magnetic ground state among collinear orders", "method": {"name": "r²SCAN", "program": "dft", "known_error": "On metals with no moment on V to Ni or in an f shell in our tests, it told rightly whether a magnet has a net moment or is an antiferromagnet in 4 of 7, gave moments to 7 of 18 that have no magnetic order, and made weak magnets' moments several times too large. Its competing phases and elements may have used any of our builds. Put on one zero, their energies agreed within 0.13 meV per atom in nine of ten, but about one magnetic run in fifty ended in another state."}, "notes": ["The moments are spins alone, and a site's is that within a sphere whose radius is about 0.4 of its atom's shortest bond.", "The values with spin–orbit coupling rest on a further run, with no atom moved and the spins started along c. All the others leave it out.", "Another structure of this formula, one from our own calculations in space group P-1, lies 12 meV per atom below the crystal."], "caution": "Some of these results are doubtful; see the notes after them.", "structure": {"cell": {"a": 2.773, "c": 11.834}, "sites": [["Pd", "2a", 0, 0, 0], ["Pt", "4e", 0, 0, 0.3337]], "relaxed_in": "r²SCAN", "starting_structure": "a calculated one from the Alexandria database"}, "values": {"magnetic_order": "ferromagnetic", "kind_of_order_is_decided_in_this_method": true, "net_moment_μB_per_formula_unit": 1.04, "magnetisation_T": 0.27, "site_moments_μB": {"Pd": 0.36, "Pt": 0.36}, "spin_polarisation_at_fermi_level_percent": -31, "with_spin_orbit": {"sizes_of_spin_moments_μB": {"Pd": 0.0, "Pt": 0.0}, "net_spin_moment_μB_per_formula_unit": 0.0}, "without_it_on_the_same_k_points": {"sizes_of_spin_moments_μB": {"Pd": 0.36, "Pt": 0.36}, "net_spin_moment_μB_per_formula_unit": 1.05}, "list_of_orders": [{"order": "parallel spins", "energy_meV_per_magnetic_atom": -1.7}, {"order": "no moments", "energy_meV_per_magnetic_atom": 0}]}, "ground_state": {"method": "r²SCAN", "program": "dft", "energy_above_hull_meV_per_atom": 14}, "notes_on_the_results": {"notes": ["By their coarse meshes of k-points, the list's energies can be several meV off.", "The polarisation is averaged over about 0.1 eV, and is negative since it favours the minority spin.", "DFT often gives a metal weak moments that the real one lacks, so this one's may not be real.", "This is the lowest state found from 11 collinear starts. The list's distances and energies, per Pd or Pt atom, are from rougher runs with fewer k-points, on the structure relaxed from parallel spins. With the two compared states relaxed and with the full k-points, the best other state lies 4.0 meV per Pd or Pt atom higher.", "Its states at the Fermi level have no value with spin–orbit coupling, since the ground state and the further runs with it and without it don't all have the same net moment, which may or may not be the coupling's doing.", "The moments vanish in a run with spin–orbit coupling, so the magnetic order that is given may exist only without it."]}}